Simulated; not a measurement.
{"material": "amorphous Sb₂₇As₂₀Te₅₃", "nominal_atomic_percent": {"As": 20.0, "Sb": 27.0, "Te": 53.0}, "how_its_cells_were_made": "A learned potential (a NEP) cooled 6 melts of about 100 atoms (starting temperature 1200 K) at 0.7 to 2.1 K/ps, under 0.3 GPa, and another, PET-MAD, annealed them. VASP, in r²SCAN+rVV10 without spin, then relaxed each glass's atoms and volume at 0 K. The melts were cooled under a load, which was chosen to bring six trial glasses near their measured densities. So fast a quench leaves more disorder than a real glass has, and the composition may really crystallise or unmix.", "cell": "Number 6 of 6. One cell's values scatter about the glass's.", "atoms_in_the_cell": {"As": 20, "Sb": 28, "Te": 54}, "structure": {"method": "A learned potential's quench, last relaxed in r²SCAN+rVV10 by our DFT code.", "cubic_cell_side_angstrom": 15.093, "positions_angstrom": {"As": [[4.72, 13.17, 8.64], [11.74, 9.19, 5.03], [11.9, 5.98, 11.2], [3.06, 6.96, 10.4], [8.65, 9.28, 11.13], [2.23, 6.66, 12.72], [9.93, 5.38, 12.56], [1.35, 14.64, 4.01], [0.92, 4.69, 12.04], [9.41, 13.02, 10.55], [2.41, 13.1, 9.63], [1.16, 5.56, 9.7], [3.43, 14.27, 13.41], [13.81, 8.2, 4.04], [10.82, 7.34, 6.4], [13.65, 9.66, 2.06], [15.06, 6.12, 6.37], [1.01, 13.89, 7.7], [2.82, 14.14, 5.97], [1.84, 4.61, 7.09]], "Sb": [[10.27, 2.56, 13.61], [0.16, 1.97, 4.57], [8.43, 4.52, 10.45], [2.58, 11.54, 5.22], [8.08, 12.33, 1.77], [11.07, 1.43, 6.64], [11.19, 12.49, 7.24], [9.76, 8.75, 2.49], [1.26, 11.85, 0.73], [10.8, 5.22, 4.7], [0.97, 8.94, 1.05], [5.37, 10.74, 14.27], [7.26, 12.83, 6.3], [12.41, 9.81, 12.78], [13.81, 5.65, 13.21], [3.35, 15.0, 2.27], [4.55, 5.63, 13.71], [8.29, 8.4, 6.52], [11.66, 1.52, 9.51], [7.92, 1.84, 1.44], [1.01, 5.19, 0.93], [3.24, 6.02, 2.65], [7.04, 1.73, 5.43], [4.76, 10.44, 8.47], [11.74, 13.12, 3.21], [11.76, 1.91, 3.04], [5.72, 4.9, 7.89], [5.75, 1.22, 10.88]], "Te": [[2.16, 8.46, 3.59], [9.74, 11.35, 12.64], [14.94, 13.12, 12.15], [10.27, 3.59, 1.32], [5.23, 10.5, 5.59], [6.58, 6.7, 4.93], [11.39, 8.39, 10.33], [10.72, 11.41, 1.06], [7.18, 3.72, 14.16], [5.54, 1.49, 13.72], [14.51, 7.22, 8.74], [11.05, 7.35, 0.31], [6.02, 13.46, 10.9], [7.42, 7.45, 9.02], [8.99, 3.99, 6.74], [2.35, 3.68, 4.62], [2.53, 0.3, 11.2], [13.57, 12.18, 14.35], [1.56, 0.1, 15.08], [13.3, 4.19, 6.14], [12.85, 6.29, 2.54], [4.35, 4.63, 10.39], [8.69, 7.49, 13.48], [10.82, 4.59, 8.89], [10.42, 14.88, 14.49], [14.45, 11.89, 3.23], [4.47, 7.58, 0.63], [8.65, 1.65, 11.02], [3.05, 3.57, 14.89], [14.39, 2.13, 9.84], [4.92, 2.19, 7.26], [5.88, 9.68, 11.72], [7.22, 9.61, 1.67], [6.79, 13.17, 14.48], [13.13, 2.9, 13.17], [3.59, 6.56, 6.87], [6.05, 14.38, 4.26], [0.31, 8.8, 12.22], [2.81, 11.63, 13.17], [12.95, 14.42, 5.92], [1.97, 10.5, 8.01], [8.82, 11.04, 8.88], [8.83, 14.99, 7.59], [1.1, 1.45, 7.84], [13.99, 10.87, 10.68], [11.94, 13.61, 10.0], [13.08, 10.33, 6.99], [9.46, 11.55, 4.92], [9.47, 0.33, 3.55], [6.03, 3.11, 3.06], [12.66, 0.04, 0.99], [8.39, 6.16, 2.94], [14.83, 2.79, 1.81], [3.77, 12.17, 2.3]]}}, "density": {"method": "The volume that VASP's r²SCAN+rVV10 gave after the learned potential's quench.", "known_error": "It was about 4% under the measured density in 32 chalcogenide glasses and films.", "g_per_cm3": 5.7}, "thermal_conductivity": {"method": "Calculated by the harmonic theory of Allen and Feldman, in r²SCAN+rVV10 without spin, by our plane-wave PAW DFT code. That relaxed the cell's atoms again at its volume, to 0.003 eV/Å, and found its force constants by perturbation theory, at 300 eV and Γ. They were interpolated to 4×4×4 wavevectors, with the long-ranged forces of the Born charges. A mode's diffusivity sums its couplings to the others by the heat flux, and we gave that sum's delta function a Gaussian's standard deviation of 0.28 meV, which is four spacings of the lower half of the modes. The modes have Bose–Einstein statistics, and the structure is frozen at every temperature. Anharmonicity, the long free paths of sound waves, any electrons' heat and a film's interfaces are left out.", "known_error": "It usually reads low, and it failed its check on changes. For about 35 chalcogenide glasses and films at room temperature, it gave a median of about 0.75 of the measured value, and 0.6 to 1.15 for eight in ten. Most bulk selenides read about 0.7, as did Ge₂Sb₂Te₅, the best-measured film, while one laboratory's films and two Te-rich glasses mostly read high. It followed the changes among bulk Ge–Ga–Se glasses, but among like tellurides it did worse than assuming none. Other temperatures are unchecked, and many such glasses soften or crystallise below 600 K.", "at_300_k_w_per_m_k": 0.155, "along_x_y_and_z_at_300_k_w_per_m_k": [0.159, 0.141, 0.165], "by_temperature_w_per_m_k": {"100 K": 0.145, "150 K": 0.151, "200 K": 0.153, "250 K": 0.154, "300 K": 0.155, "400 K": 0.155, "500 K": 0.156, "600 K": 0.156}}, "dielectric_response": {"method": "Perturbation theory in r²SCAN+rVV10 by our DFT code, on one shifted k-point, with the ions' part from the harmonic modes at Γ. One soft mode can dominate that part in a cell.", "known_error": "These weren't checked against measurements, and defect levels in a quenched cell's gap can inflate them. In 99 chalcogenide cells the electronic constant was a median 6% above that of a method in VASP, and the static one 9%. In this cell, the program warned that the k-points may be too few for this response.", "electronic_dielectric_constant": 21.5, "static_dielectric_constant": 47.2, "mean_born_charges_e": {"As": 0.62, "Sb": 3.09, "Te": -1.83}}, "notes_on_the_results": {"remarks": ["1 of the 6 melts showed Bragg peaks at first, and ended amorphous only when cooled again, faster."]}, "run_times": ["r²SCAN+rVV10 relaxation, perturbation theory with a field and Allen–Feldman sums in our DFT code (102 atoms): 3,543 s on 16 vCPUs (AMD EPYC)."]}